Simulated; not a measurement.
{"material": "amorphous Sn₈Se₉₂", "family": "selector and phase-change alloys", "design": {"base": "Se", "second": "Sn", "second_percent": 8, "third": null, "third_percent": 0, "fourth": null, "fourth_percent": 0}, "nominal_atomic_percent": {"Se": 92.0, "Sn": 8.0}, "method": "One cell of this glass, which learned potentials quenched from the melt and DFT then relaxed. One cell's values scatter about the glass's. The melts were cooled under a load, which was chosen to bring six trial glasses near their measured densities. So fast a quench leaves more disorder than a real glass has, and the composition may really crystallise or unmix. VASP then calculated the cells in r²SCAN+rVV10 at one k-point, without spin. A cell counts as relaxed if no force is over 0.15 eV/Å. A learned potential proposes how the ions follow a strain or a field, and directions in which it slides are pinned. That can leave one cell's modulus a fifth too high. The moduli are Voigt's averages, an upper bound. Neighbours are counted within 0.4 Å of the sum of their covalent radii but not across four-membered rings, and their means are over the atoms. The mean bond length averages each kind of bond's median. The formation energy is from the elements' crystals and molecules, whose runs had their own cutoff and k-meshes, with no correction. The electrons' responses are plain r²SCAN's. The spectrum is of independent electrons on a finer mesh, with the empty bands raised by HSE06's shift. Tauc's line is fitted where α is 100,000 to 400,000 per cm. The index is at 1550 nm, from that spectrum alone. The index leaves out the defects' absorption, below the Tauc gap or under 0.25 eV in r²SCAN. A nearly gapless cell's index can be a fifth from the others'.", "check_against_measurements": {"summary": "Against measurements on chalcogenide films and glasses, this method's mean error, and its root-mean-square error in a change, were: density 3% low and 4% (32 cases, and 1 with no value); Young's modulus 14% low and 20% (32 cases); index 7% high and 11% (18 cases); dielectric constant κ 4% high and 24% (8 cases, and 2 with no value); Tauc gap 22% low and 29% (27 cases). Over amorphous materials of all sorts, they were 1% high and 2% for 50 bond lengths, and 1% high and 13% for 53 coordination numbers. Between like materials the Tauc gap did no better than predicting no change. There were too few cases to judge dielectric constant κ. No formation energy or thermal conductivity was compared.", "properties": {"density": {"bar": "met", "least_change_taken_as_resolved": "10%"}, "Young's modulus": {"bar": "missed, with an error in a change of 20%, against a bar of 13% and 44% for predicting no change", "least_change_taken_as_resolved": "22%"}, "refractive index": {"bar": "missed, with an error in a change of 11%, against a bar of 3.5% and 22% for predicting no change", "least_change_taken_as_resolved": "13%"}, "mean bond length": {"bar": "missed, with an error in a change of 2.7% among films, against a bar of 2% and 22% for predicting no change", "least_change_taken_as_resolved": "4%"}, "mean coordination number": {"bar": "missed, with an error in a change of 13% (15% among films), against a bar of 10% and 69% for predicting no change", "least_change_taken_as_resolved": "17%"}}, "failed": {"Tauc gap, between like materials": "an error in a change of 29%, against a bar of 9% and 24% for predicting no change"}}, "atoms_in_the_cell": {"Se": 92, "Sn": 8}, "density_g_per_cm3": 4.408, "youngs_modulus_gpa": 14.158, "mean_coordination": 2.18, "mean_bond_length_angstrom": 2.432, "formation_energy_ev_per_atom": 0.012, "refractive_index": 2.729, "tauc_gap_ev": 1.373, "bulk_modulus_gpa": 11.798, "shear_modulus_gpa": 5.445, "hse06_gap_between_levels_at_gamma_ev": 0.288, "failures": ["It gave no response to a field. Its gap in r²SCAN is under 0.25 eV, which is too narrow for a finite field."], "structure_from_the_learned_potential": {"cubic_cell_side_angstrom": 14.579, "positions_angstrom": {"Se": [[5.56, 10.926, 13.098], [5.554, 0.889, 5.329], [5.267, 7.499, 9.925], [10.855, 0.835, 2.692], [6.767, 6.455, 11.556], [9.171, 4.936, 1.408], [6.543, 11.951, 7.041], [0.796, 10.578, 11.623], [5.848, 9.709, 0.51], [4.2, 0.37, 0.623], [11.606, 12.473, 3.694], [9.81, 2.27, 11.483], [3.441, 5.32, 12.632], [9.677, 2.542, 3.798], [0.45, 7.479, 6.764], [7.895, 4.945, 10.258], [13.519, 11.421, 4.405], [2.705, 9.337, 10.996], [10.057, 6.124, 7.125], [10.603, 1.175, 0.393], [9.678, 13.207, 7.973], [4.181, 14.127, 8.88], [7.181, 0.319, 2.505], [13.958, 14.286, 1.377], [2.269, 13.39, 7.684], [2.846, 0.585, 2.534], [6.04, 9.152, 3.959], [7.141, 0.807, 9.398], [11.077, 11.862, 14.565], [9.65, 0.145, 6.192], [11.396, 14.11, 9.353], [4.067, 4.088, 9.391], [7.729, 3.918, 6.772], [6.28, 7.091, 7.91], [13.28, 0.898, 12.0], [12.375, 8.68, 8.512], [14.298, 11.59, 9.779], [11.398, 4.193, 6.772], [5.135, 4.645, 1.865], [13.878, 12.71, 6.416], [11.513, 3.942, 4.475], [0.172, 6.004, 10.209], [0.782, 6.142, 2.966], [1.135, 9.966, 0.08], [10.945, 1.788, 9.427], [8.688, 11.284, 2.356], [2.188, 4.218, 14.317], [1.478, 6.025, 8.264], [0.084, 4.826, 4.779], [12.413, 7.085, 12.279], [8.664, 6.626, 14.431], [13.376, 0.311, 5.888], [3.672, 4.243, 3.62], [2.712, 0.832, 13.464], [8.189, 5.733, 3.368], [0.426, 2.713, 3.694], [0.075, 3.997, 13.39], [6.881, 14.198, 12.772], [4.845, 7.678, 14.176], [0.341, 2.469, 11.584], [0.596, 13.709, 9.321], [4.129, 2.122, 6.701], [7.323, 3.269, 14.001], [4.126, 5.916, 5.208], [2.101, 13.215, 12.815], [5.452, 2.572, 12.753], [3.867, 10.894, 2.458], [9.226, 8.615, 10.509], [6.544, 11.195, 9.205], [7.908, 8.451, 5.295], [3.998, 6.789, 1.536], [9.207, 9.379, 12.685], [11.183, 3.802, 12.52], [4.598, 12.27, 10.205], [1.392, 9.585, 7.303], [3.151, 11.892, 4.565], [1.309, 13.407, 2.355], [9.44, 7.754, 3.672], [12.429, 11.921, 12.667], [9.759, 11.128, 4.426], [10.82, 5.81, 11.188], [10.751, 10.088, 9.422], [11.34, 7.963, 6.512], [11.854, 6.445, 1.863], [13.603, 7.689, 2.845], [6.743, 12.593, 2.57], [0.937, 1.399, 5.506], [3.62, 8.844, 7.434], [0.336, 7.855, 14.097], [11.719, 9.947, 1.121], [2.231, 9.274, 2.112], [7.658, 11.94, 12.884]], "Sn": [[7.504, 1.398, 6.903], [10.934, 7.896, 14.296], [14.25, 13.602, 13.474], [8.027, 0.863, 0.116], [5.254, 4.581, 7.115], [6.181, 3.008, 10.323], [4.819, 10.433, 5.823], [1.711, 7.159, 11.956]]}}, "structure_relaxed_by_dft": {"cubic_cell_side_angstrom": 14.572, "positions_angstrom": {"Se": [[5.58, 11.006, 13.437], [5.417, 0.766, 5.407], [5.404, 7.601, 10.007], [10.862, 0.905, 2.707], [6.982, 6.513, 11.524], [9.169, 4.951, 1.315], [6.635, 11.822, 7.174], [0.61, 10.49, 11.616], [6.163, 9.553, 0.628], [4.273, 0.184, 0.477], [11.509, 12.507, 3.8], [9.761, 2.308, 11.582], [3.44, 5.326, 12.559], [9.64, 2.636, 3.755], [0.394, 7.517, 6.704], [7.949, 4.955, 10.133], [13.432, 11.383, 4.359], [2.617, 9.353, 11.014], [10.021, 6.233, 7.186], [10.647, 1.285, 0.4], [9.738, 13.31, 7.919], [4.248, 14.013, 9.014], [7.219, 0.448, 2.544], [14.006, 14.198, 1.332], [2.374, 13.257, 7.786], [2.913, 0.34, 2.383], [5.972, 9.098, 3.993], [7.144, 0.877, 9.372], [11.066, 11.92, 0.05], [9.582, 0.198, 6.093], [11.457, 14.341, 9.211], [4.062, 4.194, 9.426], [7.636, 3.926, 6.616], [6.249, 7.122, 7.931], [13.282, 0.853, 11.886], [12.462, 8.789, 8.309], [14.247, 11.612, 9.738], [11.364, 4.317, 6.764], [5.069, 4.579, 1.941], [13.954, 12.635, 6.372], [11.432, 4.086, 4.465], [0.118, 5.997, 10.177], [0.798, 6.134, 2.975], [1.117, 9.941, 0.222], [10.837, 1.976, 9.447], [8.635, 11.378, 2.296], [2.213, 4.16, 14.215], [1.36, 5.991, 8.196], [0.175, 4.655, 4.671], [12.476, 7.059, 12.375], [8.693, 6.701, 14.378], [13.447, 0.251, 5.916], [3.561, 4.245, 3.68], [2.753, 0.684, 13.328], [8.087, 5.739, 3.247], [0.108, 2.615, 3.366], [0.089, 3.973, 13.281], [6.939, 14.22, 12.802], [4.934, 7.676, 14.208], [0.346, 2.446, 11.47], [0.658, 13.687, 9.358], [4.072, 2.061, 6.827], [7.255, 3.373, 14.029], [4.04, 5.92, 5.273], [2.044, 13.068, 12.723], [5.459, 2.546, 12.709], [3.833, 10.829, 2.634], [9.519, 8.556, 10.501], [6.696, 11.18, 9.371], [7.766, 8.24, 5.367], [3.996, 6.748, 1.51], [9.39, 9.478, 12.607], [11.145, 3.862, 12.598], [4.713, 12.192, 10.38], [1.346, 9.596, 7.323], [3.237, 11.88, 4.671], [1.371, 13.157, 2.133], [9.332, 7.742, 3.675], [12.327, 11.943, 12.646], [9.637, 11.148, 4.409], [10.854, 5.849, 11.223], [10.915, 10.158, 9.412], [11.233, 8.068, 6.405], [11.822, 6.462, 1.896], [13.564, 7.651, 2.944], [6.73, 12.712, 2.52], [0.906, 1.206, 4.993], [3.57, 8.833, 7.565], [0.354, 7.822, 14.145], [11.729, 9.99, 1.183], [2.023, 9.305, 2.343], [7.689, 11.982, 12.977]], "Sn": [[7.436, 1.395, 6.862], [10.968, 7.951, 14.332], [14.208, 13.569, 13.411], [8.054, 0.987, 0.152], [5.167, 4.489, 7.092], [6.177, 3.067, 10.301], [4.864, 10.351, 5.953], [1.668, 7.148, 11.948]]}}, "run_times": ["melt and quench on a learned NEP in LAMMPS, and an anneal on PET-MAD-S 1.6, 6 runs (100 atoms): 763 to 1,334 s each on 4 vCPUs (AMD EPYC, Intel Xeon).", "r²SCAN+rVV10 relaxation in VASP, 6 runs (100 atoms): 443 to 2,183 s each on 16 vCPUs (AMD EPYC, Intel Xeon).", "r²SCAN response to a field in VASP, 3 runs (100 atoms): 1,728 to 2,725 s each on 16 vCPUs (AMD EPYC, Intel Xeon).", "r²SCAN+rVV10 force constants in VASP, 3 runs (100 atoms): 449 to 651 s each on 16 vCPUs (AMD EPYC, Intel Xeon).", "r²SCAN+rVV10 elastic constants in VASP, 6 runs (100 atoms): 649 to 924 s each on 16 vCPUs (AMD EPYC, Intel Xeon).", "HSE06 levels in VASP, 4 runs (100 atoms): 155 to 312 s each on 16 vCPUs (AMD EPYC, Intel Xeon).", "r²SCAN optical spectrum in VASP, 4 runs (100 atoms): 427 to 911 s each on 16 vCPUs (AMD EPYC, Intel Xeon).", "r²SCAN response to a field in VASP, with no result: 93 s on 16 vCPUs (AMD EPYC)."]}